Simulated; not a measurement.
{"formula": "CdZnO2", "space_group": "Pmn2_1", "property": "Raman spectrum", "method": {"name": "harmonic modes at Γ, from force constants, Born charges and Raman tensors by perturbation theory in r²SCAN, with Placzek's formula for a powder's areas at 532 nm and 300 K, off resonance", "program": "The DFT code, with our own scripts for the modes, their symmetries and their areas", "known_error": "In our tests on 40 insulators, half of 110 measured Raman lines were met within 1.4%, and nine in ten within 7%."}, "notes": ["Strongest means of largest area. Widths aren't calculated, and a narrow line may stand taller.", "Only a few kinds of bond are examined in naming a mode's motion, so it may also stretch others.", "Polar modes are given at their transverse frequencies, with only the Raman area that is scattered within about 15 cm⁻¹ of those. Their longitudinal and oblique waves scatter at other frequencies, and are left out of the lines, the total and the shares.", "Stability away from Γ wasn't calculated.", "The remaining notes are on the crystal's structure and ground state.", "The gap of an oxide of Zn, Cd, In or tetravalent Sn in r²SCAN is often half the real one."], "caution": "Some of these results are doubtful; see the notes after them.", "structure": {"cell": {"a": 3.366, "b": 6.925, "c": 4.734}, "sites": [["Cd", "2a", 0, 0.1399, 0], ["Zn", "2a", 0, 0.6143, 0.0076], ["O", "2a", 0, 0.3991, 0.7321], ["O", "2a", 0, 0.8571, 0.7968]], "relaxed_in": "r²SCAN", "starting_structure": "a calculated one from the Alexandria database"}, "values": {"lines_allowed_by_symmetry": 21, "strongest_line_cm-1": null, "strongest_line_percent_of_area": null, "strongest_line_efficiency_1e-9_per_cm_per_sr": null, "total_efficiency_1e-9_per_cm_per_sr": null, "lines": [{"frequency_cm-1": 56, "symmetry": "A2", "area_percent_of_strongest": null, "kinetic_energy_and_motion": "Cd 84%"}, {"frequency_cm-1": 70, "symmetry": "B1", "area_percent_of_strongest": null, "kinetic_energy_and_motion": "Zn 51%, Cd 36%"}, {"frequency_cm-1": 93, "symmetry": "A1", "area_percent_of_strongest": null, "kinetic_energy_and_motion": "Cd 74%, Zn 17%"}, {"frequency_cm-1": 112, "symmetry": "B2", "area_percent_of_strongest": null, "kinetic_energy_and_motion": "Cd 72%, Zn 22%"}, {"frequency_cm-1": 114, "symmetry": "A2", "area_percent_of_strongest": null, "kinetic_energy_and_motion": "Zn 83%"}, {"frequency_cm-1": 127, "symmetry": "A1", "area_percent_of_strongest": null, "kinetic_energy_and_motion": "Zn 60%, Cd 32%"}, {"frequency_cm-1": 190, "symmetry": "B2", "area_percent_of_strongest": null, "kinetic_energy_and_motion": "Cd 48%, Zn 46%"}, {"frequency_cm-1": 202, "symmetry": "A1", "area_percent_of_strongest": null, "kinetic_energy_and_motion": "Zn 70%, Cd 25%"}, {"frequency_cm-1": 230, "symmetry": "B2", "area_percent_of_strongest": null, "kinetic_energy_and_motion": "Zn 81%, Cd 18%"}, {"frequency_cm-1": 341, "symmetry": "B1", "area_percent_of_strongest": null, "kinetic_energy_and_motion": "O 87%"}, {"frequency_cm-1": 353, "symmetry": "A1", "area_percent_of_strongest": null, "kinetic_energy_and_motion": "O 84%; stretches Zn–O"}, {"frequency_cm-1": 371, "symmetry": "A2", "area_percent_of_strongest": null, "kinetic_energy_and_motion": "O 90%"}, {"frequency_cm-1": 376, "symmetry": "B2", "area_percent_of_strongest": null, "kinetic_energy_and_motion": "O 84%"}, {"frequency_cm-1": 393, "symmetry": "B1", "area_percent_of_strongest": null, "kinetic_energy_and_motion": "O 85%; stretches Zn–O"}, {"frequency_cm-1": 412, "symmetry": "A1", "area_percent_of_strongest": null, "kinetic_energy_and_motion": "O 92%"}, {"frequency_cm-1": 439, "symmetry": "A2", "area_percent_of_strongest": null, "kinetic_energy_and_motion": "O 90%; stretches Zn–O"}, {"frequency_cm-1": 445, "symmetry": "B2", "area_percent_of_strongest": null, "kinetic_energy_and_motion": "O 91%; stretches Zn–O"}, {"frequency_cm-1": 464, "symmetry": "A1", "area_percent_of_strongest": null, "kinetic_energy_and_motion": "O 93%; stretches Zn–O"}, {"frequency_cm-1": 481, "symmetry": "B2", "area_percent_of_strongest": null, "kinetic_energy_and_motion": "O 99%"}, {"frequency_cm-1": 527, "symmetry": "A1", "area_percent_of_strongest": null, "kinetic_energy_and_motion": "O 94%; stretches Zn–O"}, {"frequency_cm-1": 536, "symmetry": "B2", "area_percent_of_strongest": null, "kinetic_energy_and_motion": "O 97%; stretches Zn–O"}], "optical_modes_by_where_symmetry_allows_them": {"Raman": "4A2", "Raman and infrared": "7A1 + 3B1 + 7B2"}, "mean_electronic_permittivity": 6.35}, "ground_state": {"method": "r²SCAN", "program": "dft", "energy_above_hull_meV_per_atom": 66, "magnetic_order": "none"}, "notes_on_the_results": {"notes": ["In r²SCAN the least direct gap is only 0.38 eV, under our limit of 0.7 eV, below which a response of third order depends strongly on the gap, and may not be converged. So the lines' areas are unsettled, and nothing that rests on them counts as a value.", "By the unsettled areas, the line of largest area, at 527 cm⁻¹ and of symmetry A1, has an efficiency of 5855 × 10⁻⁹ per cm and steradian, and 55% of the area of all the transverse lines. Together, they have 10690 × 10⁻⁹ per cm and steradian.", "In the vibration at 527 cm⁻¹, with the largest move of an atom taken as 0.1 Å, the first-order changes of length include 0.00 to +0.11 Å for Zn–O (1.96 to 1.99 Å long, and changing most at 1.96) and −0.08 to −0.02 Å for Cd–O (2.18 to 2.20 Å long).", "For the three strongest lines by the unsettled areas, the sites with at least 15% of the kinetic energy are: O2 (83%) in the A1 line at 527 cm⁻¹; O1 (48%) and O2 (44%) in the A1 line at 412 cm⁻¹; O2 (75%) in the B1 line at 341 cm⁻¹. An element's sites are numbered in the structure's order.", "With a least direct gap of only 0.38 eV in r²SCAN, the Raman strengths are rough, and in our test a gap of 1.2 eV gave ZnO the wrong strongest line. They grow fast as a gap narrows, so any error in the gap shows in them, and a laser of 2.33 eV that is near the real gap, or above it, gives other strengths, by resonance.", "The remaining notes are on the crystal's structure and ground state.", "Another structure of this formula, one from Alexandria in space group Pna2_1, lies 25 meV per atom below the crystal."]}, "run_times": {"this_property": ["r²SCAN DFPT Γ-point phonons, permittivity and Born charges with their ground state (8 atoms, 336 k-points, further k-points of its own for the field's response): 91 s on 16 vCPUs (Intel Xeon).", "r²SCAN DFPT Raman tensors and χ⁽²⁾ with their ground state (8 atoms, 140 k-points, 1,408-point k-mesh for the density and further k-points of its own for the field's response): 8.1 min on 16 vCPUs (Intel Xeon).", "Together these used 2.6 vCPU-hours."]}}